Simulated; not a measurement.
{"formula": "KWO(P2O7)", "space_group": "P2_1/c", "property": "orbital make-up of the electronic states", "method": {"name": "r²SCAN+U (U = 3 eV on W), with Löwdin's projections of the states", "program": "our DFT code", "known_error": "In our tests on eleven compounds of Cr to Ni, VASP's U, which acts on other orbitals than our DFT code's, gave the d states 1 to 9 points more of the valence edge, in one made the lowest empty state another band's, and moved the d states' centre up by up to 0.4 eV and the anion's p down by up to 0.6 in the five where those were compared, while another choice of orbitals often changes a share by 10 to 60% of itself."}, "notes": ["Our DFT code projects the states on free atoms' orbitals, made orthogonal by Löwdin's method, and our own script averages over energy, so counts and shares are approximate.", "A shell's centre is the mean energy of the middle 80% of its filled states, over all its element's atoms, and its marks are the means around their 10% and 90% points. Its count includes its share of the bonds, so a formally empty shell has one too.", "Energies are from the valence-band top, and states are counted down to −12 eV, or −17 for K 3p. A shell may have gaps between its marks, so its centre is a mean and needn't be a level. Weight in a distant band can pull a mark far out, and the centre too.", "The U lowers the filled states of the shell that it acts on and raises the empty ones, so these figures depend on its size.", "The shares of the highest filled and the lowest empty state are means over any states that are degenerate with them. Those within 0.3 eV can differ, since a flatter band nearby can outweigh that state.", "The rest of the states lies in shells that aren't named, such as most elements' outer s, or in no orbital, as between the atoms. Most metals' empty p shells aren't projected on, so their neighbours' counts and shares take in part of that weight.", "These states are calculated without spin–orbit coupling, which would split W 5d.", "The remaining notes are on the crystal's structure and ground state.", "The gap in r²SCAN+U may be too narrow, but a U on Mo or W can also open a gap in a crystal that is really a metal.", "The magnetic orders were compared without spin–orbit coupling, which is strong on W, and can change which is lowest.", "r²SCAN+U can choose the wrong magnetic order, or give one to a crystal that really has none.", "A U can give moments to a compound with one d electron that really has none, as it does the metal SrVO₃, and VO₂, whose ions really pair."], "caution": "Some of these results are doubtful; see the notes after them.", "values": {"filled_shells": {"K 3p": {"electrons_per_atom": 6.0, "centre_eV": -12.31, "lower_mark_eV": -12.4, "upper_mark_eV": -12.2}, "W 5d": {"electrons_per_atom": 3.3, "centre_eV": -4.84, "lower_mark_eV": -8.5, "upper_mark_eV": -0.4}, "P 3p": {"electrons_per_atom": 1.1, "centre_eV": -6.95, "lower_mark_eV": -10.2, "upper_mark_eV": -3.6}, "O 2p": {"electrons_per_atom": 5.0, "centre_eV": -4.48, "lower_mark_eV": -8.4, "upper_mark_eV": -2.3}}, "shares_within_0.3_eV_of_the_valence_band_top_percent": {"W 5d": 52, "O 2p": 43, "P 3p": 1, "the rest": 4}, "shares_within_0.3_eV_of_the_conduction_band_bottom_percent": {"W 5d": 62, "O 2p": 30, "P 3p": 2, "the rest": 6}, "shares_of_the_highest_filled_state_percent": {"W 5d": 51, "O 2p": 45, "the rest": 4}, "shares_of_the_lowest_empty_state_percent": {"W 5d": 62, "O 2p": 28, "P 3p": 4, "the rest": 6}, "other_spins_edge_below_the_valence_band_top_eV": 1.88, "other_spins_edge_above_the_conduction_band_bottom_eV": 0.45, "top_and_bottom_have_opposite_spins": false}, "structure": {"cell": {"a": 5.063, "b": 11.814, "c": 12.566, "beta": 112.68}, "sites": [["K", "4e", 0.1765, 0.1299, 0.4491], ["W", "4e", 0.4068, 0.1179, 0.1676], ["P", "4e", 0.1126, 0.0655, 0.867], ["P", "4e", 0.1155, 0.6942, 0.849], ["O", "4e", 0.0435, 0.2107, 0.118], ["O", "4e", 0.0691, 0.1758, 0.7877], ["O", "4e", 0.1416, 0.5881, 0.9147], ["O", "4e", 0.1854, 0.5298, 0.6427], ["O", "4e", 0.2445, 0.5261, 0.3186], ["O", "4e", 0.2994, 0.1073, 0.985], ["O", "4e", 0.4074, 0.7374, 0.8549], ["O", "4e", 0.497, 0.1285, 0.3127]], "relaxed_in": "r²SCAN+U (U = 3 eV on W)", "starting_structure": "a measured one from the Crystallography Open Database"}, "ground_state": {"method": "r²SCAN+U", "program": "our DFT code", "energy_above_hull_meV_per_atom": 0, "magnetic_order": "ferromagnetic", "kind_of_order_is_decided_in_this_method": false}, "notes_on_the_results": {"notes": ["What a shell has below the lowest energy that is counted, as in the 2s bands of N, O and F, is left out, so its count can be short. That limit may run through a band here, so the marks and centres of P 3p may depend on it.", "The highest energy at which K 3p holds most of the states is −12.19 eV, and the next band begins 0.30 eV above that.", "The remaining notes are on the crystal's structure and ground state.", "The magnetic order is undecided, since the lowest states are too close to rank with confidence.", "The gap depends on the order: in r²SCAN+U and on the same k-points, another state, with opposed spins and no net moment, has a gap that is 0.05 eV wider.", "The electrons with a U may settle in several states, and this is the lowest that a search found in this cell."]}, "run_times": {"this_property": ["Our DFT code, r²SCAN+U single point with density of states (48 atoms, 45 k-points, 275-point k-mesh for the density of states, spin-polarised): 7.7 min on 16 vCPUs (AMD EPYC)."]}}